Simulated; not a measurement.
{"title": "Te(C₂H₅)₂(g) → TeC₂H₅* + C₂H₅*, at the two atoms of one dimer (bare In and bare P) on InP(001)-2×4 with mixed dimers", "sort": "dissociative adsorption", "process": "epitaxy on InP from the vapour, or its doping, pretreatment or contamination", "equation": "Te(C₂H₅)₂(g) → TeC₂H₅* + C₂H₅*", "surface": "InP(001)-2×4 with mixed dimers: one In–P dimer on a whole layer of paired In atoms. It is clean. The site is the two atoms of one dimer (In and P), which are bare. In the equation, * marks a group on the surface.", "molecules": ["diethyl telluride"], "series": [{"series": "dissociative adsorption, as the reaction changes (crystal: InP; face: (001)-2×4 with mixed dimers; cover of the other sites: none; at the two atoms of one dimer (bare In and bare P))", "what_changes": "the reaction", "here": "Te(C₂H₅)₂(g) → TeC₂H₅* + C₂H₅*"}, {"series": "dissociative adsorption, as the face changes (reaction: Te(C₂H₅)₂(g) → TeC₂H₅* + C₂H₅*; crystal: InP; cover of the other sites: none)", "what_changes": "the face", "here": "(001)-2×4 with mixed dimers, at the two atoms of one dimer (bare In and bare P)"}], "method": {"slab": "The slab has 7 atomic layers, and was built at the bulk's r²SCAN+rVV10 lattice constants. Its lowest two layers are held, as is the underside's ending of H on three dangling bonds in four. The top's reconstruction and cover were chosen, and weren't tested against others. For this record DFT relaxed all but the 56 held atoms of the slab's 124 (In₅₀P₅₀H₂₄), in a periodic cell of 16.65 by 16.65 Å at 90° (2.77 nm²) that is 27.5 Å high. Any DFT that went into making the slab beforehand, as for its lattice constants, was done in our DFT code, another plane-wave PAW code.", "dft": "Plane-wave PAW DFT in VASP 6.6.1, with a cutoff of 500 eV, the single k-point (0.25, 0.25), Gaussian smearing of 0.02 eV and a dipole correction. Each gas is one molecule in a box, at the same cutoff. The PAW datasets are VASP's C_GW_new, H_GW, In_d, P_h and Te, whose projectors are applied in real space on slabs. Structures were converged on r²SCAN+rVV10's own forces, to 0.03 eV/Å unless a doubt says otherwise, by our optimiser, in which a learned potential only chooses the next point. Each energy is then a single point from a fresh start, with its total moment held at a whole number. Where a closed shell on a slab had orbitals that polarise easily, or a narrow gap, a start with opposed moments was tried too, and a triplet if that won, if the gap was narrow or, in r²SCAN+rVV10, if one atom had filled and empty levels close together. A molecule with a small gap was tried at other total moments. Other methods began from r²SCAN+rVV10's moments, and on a slab kept an open shell's total. The lowest state is given, and that search can miss a lower one. The values in HSE06-D3(BJ), rev-vdW-DF2 and RPBE are such single points on r²SCAN+rVV10's structures, and not those methods' own minima or saddles. RPBE has no dispersion term, so can put a state that dispersion binds, as it does a large adsorbed molecule, far too high. Short launches in RPBE start each run, seed its spins, and print the charges of r²SCAN+rVV10's orbitals, which they then hold still. Their energies and forces, of which VASP can warn, aren't used.", "search": "Paths were searched with the potential PET-MAD (PET-MAD-S 1.6, learned from r²SCAN without spin), with D3(BJ) added. From 2 choices of reacting atoms it relaxed 112 poses with the bonds half made, tried to climb from 21 of them to saddles, and drove the bonds from 10 other starts, and found 13 paths, repeats included. The choices were of these sorts: TeC₂H₅ goes to the In atom and C₂H₅ to the P atom; TeC₂H₅ goes to the P atom and C₂H₅ to the In atom. 6 of the lowest paths were then tried in DFT. A path, or another reaction altogether, may exist."}, "known_errors": ["This sort of step missed our check against measurements. Against 3 measured activation energies of hydrides' and HCl's sticking on Si(001) and Ge(001), with zero-point terms added and the lowest of our mechanisms for each, r²SCAN+rVV10 was off by 0.33 eV on average (98% of their mean size), and too low in each. On the same structures the error was 0.26 eV (77%) in HSE06-D3(BJ), 0.21 eV (62%) in rev-vdW-DF2, 0.19 eV (57%) in RPBE. An apparent activation energy of sticking is only a rough measure of the saddle's energy from the gas. These checks, and any counts of repeated searches, are from calculations in our DFT code, another code. On our DFT code's structures for 81 cases, VASP's barriers and energies differed from that code's by a mean 0.016 eV in r²SCAN+rVV10 (1.4% of their mean size), by 0.009 eV or less in HSE06-D3(BJ) and RPBE (under 1%), and by 0.031 eV in rev-vdW-DF2 (3%). In the 38 quickest of 64 cases that were repeated whole, r²SCAN+rVV10's values differed by a median 0.013 eV (1%). But three of those searches ended with another path or site, and had values up to fourfold, or 1.5 eV, apart.", "In 94 random steps of this kind, a second search with two to four times the tries found a path more than 0.1 eV lower, or one with no barrier, in 6, where barriers averaged 1.0 eV. Six slower ones hadn't ended, and neither search can find a mechanism that wasn't among its routes.", "In our DFT code, a finer k-mesh moved barriers and reaction energies by under 0.01 eV on average (under 1%), and by 0.17 eV at most.", "Energies are electronic ones, extrapolated to no smearing, with no zero-point, thermal or entropy terms and no spin–orbit coupling. They hold for this slab and coverage, and the slab's size wasn't varied for this case."], "reacting_bonds": {"where_the_product's_search_began": "TeC₂H₅ goes to the In atom and C₂H₅ to the P atom", "bonds_to_form": ["Te125–In2", "C126–P3"], "bonds_to_break": ["Te125–C126"]}, "outcome": "No path for this step was found, so the barrier is unknown. One search ended thus: “The search hadn't ended after 106 DFT calculations.” The product is the lowest that a separate search with the potential found, relaxed by DFT.", "values": [{"quantity": "barrier", "definition": "No path was found.", "eV": null}, {"quantity": "adsorption energy", "definition": "The energy of the adsorbed complex less that of the reactants apart. It's negative where the gas binds, before it reacts. Only places near the reacting sites were searched.", "eV": {"r²SCAN+rVV10": -1.14, "HSE06-D3(BJ)": -1.27, "rev-vdW-DF2": -1.05, "RPBE": -0.33}, "agreement": "The slab's 3 methods with dispersion agree on the sign, and span 0.22 eV, or 19% of r²SCAN+rVV10's value. RPBE, without dispersion, has the same sign as r²SCAN+rVV10."}, {"quantity": "reaction energy", "definition": "The energy of the surface after the step less that of the reactants apart. It's negative where the step releases energy.", "eV": {"r²SCAN+rVV10": -1.81, "HSE06-D3(BJ)": -2.01, "rev-vdW-DF2": -1.64, "RPBE": -0.97}, "agreement": "The slab's 3 methods with dispersion agree on the sign, and span 0.37 eV, or 20% of r²SCAN+rVV10's value. RPBE, without dispersion, has the same sign as r²SCAN+rVV10."}], "notes": ["HSE06-D3(BJ)'s exact exchange is on VASP's coarser grid (PRECFOCK = Fast). "], "states": {"about": "All of these are r²SCAN+rVV10's, unless a key names another method. An atom's number is its place in the cell, and a bonded neighbour is any atom within about 1.3 times the sum of the covalent radii, which at a saddle can be a mere contact. Energies count from the surface before the step, with any arriving gas far away. A slab's gap and edges are those of the whole thin slab at its k-points, surface states and underside included, so they aren't the material's own. Those points omit Γ, so they can overstate even the slab's gap, and serve only to compare states. Where a molecule has no bound empty level, its LUMO is a state of its box. The dipole is the whole cell's, and is positive where its positive end is on top. Bader's charges are from VASP's smooth valence density, in basins that critic2 found, and in tests lay up to 0.23 e from those of our DFT code (about 6% of Si's, and 10% of H's). ", "in_order": [{"state": "the surface before the step", "is": "a minimum", "bonded_neighbours_Å": {"In2": "P3 2.56, In11 2.82, In10 2.83", "P3": "In15 2.56, In14 2.56, In2 2.56"}, "bader_charges_e": {"In2": 0.44, "P3": -0.8}, "gap_eV": {"r²SCAN+rVV10": 1.37, "HSE06-D3(BJ)": 1.69}, "band_edges_from_the_vacuum_eV": {"r²SCAN+rVV10": {"highest_filled": -4.67, "lowest_empty": -3.3}, "HSE06-D3(BJ)": {"highest_filled": -4.76, "lowest_empty": -3.08}}, "dipole_e_Å": 0.25}, {"state": "the arriving gas", "is": "a molecule of C₄H₁₀Te", "lengths_Å": {"Te125–C126": 2.16}, "bonded_neighbours_Å": {"Te125": "C126 2.16, C133 2.16", "C126": "H132 1.09, H131 1.09, C127 1.52, Te125 2.16"}, "bader_charges_e": {"Te125": 0.33, "C126": -0.24}, "homo_lumo_gap_eV": {"r²SCAN+rVV10": 3.61, "HSE06-D3(BJ)": 4.23}}, {"state": "the adsorbed complex", "is": "a minimum off the path, the lowest that was found with the gas whole, which may lie at another site", "energy_eV": -1.14, "lengths_Å": {"Te125–C126": 2.17, "Te125–In2": 2.98, "H132–In10": 3.27}, "bonded_neighbours_Å": {"In2": "P3 2.59, In10 2.83, In11 2.83, Te125 2.98", "In10": "P30 2.62, P26 2.63, In2 2.83, In9 2.89", "Te125": "C126 2.17, C133 2.17, In2 2.98", "C126": "H131 1.09, H132 1.09, C127 1.51, Te125 2.17", "H132": "C126 1.09"}, "bader_charges_e": {"In2": 0.43, "In10": 0.4, "Te125": 0.41, "C126": -0.28, "H132": 0.06, "sum over the atoms from the gas": 0.17}, "gap_eV": {"r²SCAN+rVV10": 1.36, "HSE06-D3(BJ)": 1.7}, "dipole_e_Å": 0.86}, {"state": "the surface after the step", "is": "a minimum", "energy_eV": -1.81, "lengths_Å": {"Te125–In2": 2.75, "C126–P3": 1.86, "Te125–C126": 4.16}, "bonded_neighbours_Å": {"In2": "P3 2.68, Te125 2.75, In11 2.82, In10 2.83", "P3": "C126 1.86, In15 2.61, In14 2.61, In2 2.68", "Te125": "C133 2.19, In2 2.75", "C126": "H131 1.10, H132 1.10, C127 1.52, P3 1.86"}, "bader_charges_e": {"In2": 0.47, "P3": -0.13, "Te125": -0.18, "C126": -0.43, "sum over the atoms from the gas": -0.72}, "gap_eV": {"r²SCAN+rVV10": 1.06, "HSE06-D3(BJ)": 1.46}, "band_edges_from_the_vacuum_eV": {"r²SCAN+rVV10": {"highest_filled": -4.52, "lowest_empty": -3.46}, "HSE06-D3(BJ)": {"highest_filled": -4.73, "lowest_empty": -3.26}}, "dipole_e_Å": 0.08}]}, "structures": {"about": "Positions in Å of the reacting groups and the atoms that hold them, with the vacuum along +z. The slab is periodic in its plane, so two bonded atoms may be printed a cell apart. The minima and saddles are r²SCAN+rVV10's.", "the surface before the step": "In2 8.39 7.44 15.49; P3 8.39 9.98 15.83; In10 6.03 6.26 14.46; In11 10.75 6.29 14.45; In14 6.48 10.34 14.17; In15 10.31 10.32 14.16", "the surface after the step": "In2 8.40 7.08 16.04; P3 8.40 9.72 15.60; In10 6.20 6.25 14.45; In11 10.61 6.31 14.46; In14 6.31 10.32 14.15; In15 10.47 10.32 14.14; Te125 8.09 6.76 18.75; C126 8.38 10.61 17.23; C127 8.25 12.12 17.11; H128 7.31 12.40 16.61; H129 8.26 12.60 18.09; H130 9.07 12.55 16.52; H131 7.56 10.19 17.81; H132 9.31 10.34 17.75; C133 6.91 4.94 18.44; C134 6.60 4.27 19.76; H135 6.02 4.93 20.42; H136 6.01 3.36 19.60; H137 7.51 3.98 20.29; H138 6.01 5.24 17.91; H139 7.50 4.29 17.79"}, "run_times": ["relaxations with the learned potential PET-MAD and D3(BJ) (124 atoms): 44 s on 8 vCPUs (AMD EPYC).", "search for the step's paths with the learned potential PET-MAD and D3(BJ) (139 atoms): 4,126 s on 16 vCPUs (AMD EPYC).", "r²SCAN+rVV10 relaxation in VASP, with the learned potential PET-MAD choosing the steps, 5 runs (124 to 139 atoms): 1,790 to 8,256 s each on 32 vCPUs (AMD EPYC, Intel Xeon).", "r²SCAN+rVV10 single point in VASP, after a rough start in RPBE, 5 runs (124 to 139 atoms): 1,126 to 1,598 s each on 32 vCPUs (AMD EPYC).", "r²SCAN+rVV10 relaxation of a molecule in VASP, with the learned potential PET-MAD choosing the steps (15 atoms): 243 s on 8 vCPUs (AMD EPYC).", "r²SCAN+rVV10 single point of a molecule in VASP, after a rough start in RPBE (15 atoms): 425 s on 8 vCPUs (AMD EPYC).", "r²SCAN+rVV10 search for saddles and their ends in VASP, with the learned potential PET-MAD choosing the steps (139 atoms): 86,662 s on 32 vCPUs (AMD EPYC).", "search for the lowest product with the learned potential PET-MAD and D3(BJ) (139 atoms): 706 s on 16 vCPUs (AMD EPYC).", "rev-vdW-DF2 single point of a molecule in VASP, after a rough start in RPBE (15 atoms): 259 s on 8 vCPUs (Intel Xeon).", "RPBE single point of a molecule in VASP, after a rough start in RPBE (15 atoms): 131 s on 8 vCPUs (AMD EPYC).", "HSE06-D3(BJ) single point of a molecule in VASP, after a rough start in RPBE (15 atoms): 164 s on 8 vCPUs (Intel Xeon).", "rev-vdW-DF2 single point in VASP, after a rough start in RPBE, 3 runs (124 to 139 atoms): 909 to 1,063 s each on 32 vCPUs (AMD EPYC, Intel Xeon).", "RPBE single point in VASP, after a rough start in RPBE, 3 runs (124 to 139 atoms): 473 to 680 s each on 32 vCPUs (AMD EPYC, Intel Xeon).", "HSE06-D3(BJ) single point in VASP, after a rough start in RPBE, 3 runs (124 to 139 atoms): 7,391 to 11,945 s each on 32 vCPUs (AMD EPYC, Intel Xeon).", "r²SCAN+rVV10 force constants by finite differences in VASP, 3 runs (124 to 139 atoms): 14,140 to 37,848 s each on 32 vCPUs (AMD EPYC).", "r²SCAN+rVV10 force constants by finite differences in VASP (15 atoms): 4,100 s on 8 vCPUs (Intel Xeon)."]}